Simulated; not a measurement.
{"formula": "Ru2TaIn", "space_group": "P4/mmm", "property": "electric field gradients and quadrupole couplings", "method": {"name": "r²SCAN", "program": "dft", "known_error": "In our tests on 74 crystals, 83 quadrupole couplings of various elements lay typically 10% from the measured ones, and within 25% four times in five, though small ones can be far off."}, "notes": ["The gradients are for atoms at rest. Vzz is the tensor's principal value of largest size. A coupling is the size of eQVzz/h, for the isotope's tabulated quadrupole moment Q (Stone, IAEA, INDC(NDS)-0833, 2021).", "Spin–orbit coupling is left out, which can move the gradients at and beside Ta and In. In our tests it moved some heavy elements' by next to nothing, and Bi's in Bi₂Se₃ by over half."], "caution": "Some of these results are doubtful; see the notes after them.", "structure": {"cell": {"a": 3.184, "c": 6.347}, "sites": [["Ru", "2g", 0, 0, 0.2332], ["Ta", "1c", 0.5, 0.5, 0], ["In", "1d", 0.5, 0.5, 0.5]], "relaxed_in": "r²SCAN", "starting_structure": "a calculated one from the Open Quantum Materials Database"}, "values": {"sites": {"Ru": {"Vzz_1e21_V_per_m2": -3.9, "asymmetry": 0.0, "isotope": "101Ru", "quadrupole_coupling_size_MHz": 43.4, "highest_NQR_line_MHz": 13.0}, "Ta": {"Vzz_1e21_V_per_m2": 10.3, "asymmetry": 0.0, "isotope": "181Ta", "quadrupole_coupling_size_MHz": 787, "highest_NQR_line_MHz": 169}, "In": {"Vzz_1e21_V_per_m2": -3.87, "asymmetry": 0.0, "Vzz_axis": "along c", "isotope": "115In", "quadrupole_coupling_size_MHz": 72.3, "highest_NQR_line_MHz": 12.0}}}, "ground_state": {"method": "r²SCAN", "program": "dft", "energy_above_hull_meV_per_atom": 16, "magnetic_order": "none"}, "notes_on_the_results": {"notes": ["By Löwdin's projections, In's p orbital along the axis of Vzz holds 0.84 electrons, and the two across it 0.73 each on average. These counts move charge from anions to cations, so they compare only between sites with like neighbours, and to about 0.03 electron. In our tests an imbalance of under 0.2 electron followed the gradient poorly.", "At Ru and Ta, a coarser mesh of k-points may change the gradient by up to a quarter, or by 0.04 × 10²¹ V/m² where it is small.", "The remaining notes are on the crystal's structure and ground state.", "The crystal lies 16 meV per atom above another structure of this formula, one from the Materials Project in space group Fm-3m."]}, "run_times": {"this_property": ["r²SCAN single point with electric field gradients (4 atoms, 15,000 k-points): 12 s on 16 vCPUs (AMD EPYC).", "r²SCAN single point with electric field gradients (4 atoms, 5,832 k-points): 20 s on 4 vCPUs (AMD EPYC).", "r²SCAN single point (4 atoms, 3,150 k-points): 20 s on 4 vCPUs (AMD EPYC).", "Together these used 5.9 vCPU-minutes."]}}